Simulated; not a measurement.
{"formula": "Zr5FeSb3", "space_group": "P6_3/mcm", "property": "surface energy and work function", "of": {"face": "(1 0 -1 1)", "terminations": ["Sb, with Zr at 0.12 Å beneath it as cut", "ZrFe, with Zr at 0.14 Å beneath it as cut"]}, "method": {"name": "r²SCAN on a slab", "program": "dft", "known_error": "In our r²SCAN tests on four faces of Fe and Ni, work functions were 0.25 to 1.0 eV too low, and Fe's mean surface energy matched measurement; other magnets' are untested."}, "notes": ["The slab was started in the crystal's magnetic order, and no other was tried at the face.", "The surface stress is rough: in our test on one face of a metal, it went from 0.8 to 1.9 N/m with the mesh and the thickness.", "The moments are sizes, for each element's outermost atoms, however deep those lie. Each is within a sphere whose radius is about 0.4 of its atom's shortest bond, so a change in that bond at the face changes the value by that alone.", "The cut breaks 20.8 Zr–Sb (2.93 to 3.10 Å), 19.5 Zr–Zr (2.89 to 3.69 Å), 3.7 Zr–Fe (2.71 to 2.72 Å) and 1.2 Fe–Fe (2.74 Å) bonds per nm², for the two new faces together.", "The slab's two sides differ, so its energy and stress are their means, and any pair of numbers is in the order of the terminations.", "The slab is bare and stoichiometric. A learned potential (PET-OMat) chose its cut and starting positions, from which r²SCAN relaxed it, with its middle held. A reconstruction may have been missed, and no other thickness was tried.", "The values leave out spin–orbit coupling.", "The remaining notes are on the crystal's structure and ground state.", "r²SCAN puts the magnetic metals Cr, Fe and Co too low in energy beside many of their compounds, so one that has been made can seem unstable, most of all where that element is among its competing phases.", "A non-collinear magnetic order, of which none was calculated, may be lower.", "r²SCAN can give a metal moments that are too large, or that the real one lacks, and can choose the wrong order."], "caution": "The crystal's structure or ground state is in some doubt; see the notes after the results.", "structure": {"cell": {"a": 8.648, "c": 5.8}, "sites": [["Zr", "4d", "1/3", "2/3", 0], ["Zr", "6g", 0.2626, 0, 0.25], ["Fe", "2b", 0, 0, 0], ["Sb", "6g", 0.615, 0, 0.25]], "relaxed_in": "r²SCAN", "starting_structure": "a calculated one from the Materials Project", "slab": {"atoms": 72, "thickness_A": 18.3, "surface_cell": {"a": 8.65, "b": 10.41, "gamma": 114.5}}}, "values": {"mean_surface_energy_J_per_m2": 1.51, "work_function_eV": [3.82, 3.61], "mean_tensile_surface_stress_averaged_over_directions_N_per_m": 1.7, "outer_atoms_move_out_from_slab_middle_A": [{"Sb": 0.0}, {"Zr": -0.51, "Fe": 0.06}], "moment_within_spheres_of_topmost_atoms_μB": [{"Fe": 2.71}, {"Fe": 2.58}], "their_moment_within_spheres_in_the_crystal_μB": [{"Fe": 2.42}, {"Fe": 2.42}]}, "ground_state": {"method": "r²SCAN", "program": "dft", "energy_above_hull_meV_per_atom": 19, "magnetic_order": "antiferromagnetic"}, "notes_on_the_results": {"notes": ["Another cut of this face gives 1.53 J/m², as the mean of its two sides.", "The remaining notes are on the crystal's structure and ground state.", "In its magnetic order, a distortion shifts atoms by up to 0.08 Å, which is averaged out in the structure that is given."]}, "run_times": {"this_property": ["The learned potential PET-OMat, first guess at the structure, which DFT may not use (36 atoms): 8 s on 4 vCPUs (Intel Xeon).", "The learned potential PET-OMat, screening and relaxations of candidate slabs, 3 runs (at most 96 atoms): from 51 s (1 face) to 2.2 min (4 faces) on 16 vCPUs, summing to 4.3 min.", "r²SCAN relaxation in a fixed cell, 2 runs (72 atoms, spin-polarised, cell with vacuum): 8.7 min (16 k-points, 6 steps) and 9.8 min (15 k-points, 7 steps) on 16 vCPUs (AMD EPYC).", "r²SCAN relaxation in a fixed cell, 3 runs (72 atoms, spin-polarised, cell with vacuum): from 9.7 min (20 k-points, 7 steps) to 18 min (15 k-points, 8 steps) on 32 vCPUs, summing to 43 min.", "r²SCAN single point, 7 runs (spin-polarised): from 5.0 min (72 atoms, 28 k-points, cell with vacuum) to 22 min (72 atoms, 42 k-points, cell with vacuum) on 16 vCPUs (AMD EPYC), summing to 82 min.", "r²SCAN single point (72 atoms, 28 k-points, spin-polarised, cell with vacuum): 7.9 min on 32 vCPUs (AMD EPYC).", "Together these used 55 vCPU-hours.", "These runs were for 5 cuts of its faces together."]}}